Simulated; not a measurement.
{"formula": "Sr3Pd4Sb4", "space_group": "Immm", "property": "Bader charges", "method": {"name": "r²SCAN+rVV10, with Bader's analysis of the density", "program": "our DFT code", "known_error": "In our tests on over 100 crystals, our DFT code's and VASP's mean charges of an element differed by 0.01 e in the median, and by about 0.3 e at most, in perchlorates, where our DFT code's match a calculation with all the electrons."}, "notes": ["Sites are numbered by element in the order of the structure's list, and are given only where an element's atoms differ by 0.05 e or more.", "A Bader charge is not an oxidation state: in a salt it's usually smaller, and in an alloy it also counts how the atoms share the space.", "Our own script averages the atoms' charges, and gives any maximum of the density on a bond between two like atoms of a non-metal or metalloid to those atoms.", "Electrons between the atoms, as in an electride, count as an atom's unless the density has a maximum there.", "The values leave out spin–orbit coupling."], "values": {"mean_charges_e": {"Sr": 1.43, "Pd": -0.71, "Sb": -0.36}, "charges_of_unlike_sites_e": {"Pd1": -0.58, "Pd2": -0.84, "Sb1": -0.63, "Sb2": -0.1}, "mean_basin_volumes_Å3": {"Sr": 19.7, "Pd": 24.6, "Sb": 29.9}}, "structure": {"cell": {"a": 4.555, "b": 4.63, "c": 26.251}, "sites": [["Sr", "2a", 0, 0, 0], ["Sr", "4j", 0.5, 0, 0.3487], ["Pd", "4i", 0, 0, 0.2501], ["Pd", "4j", 0.5, 0, 0.0985], ["Sb", "4i", 0, 0, 0.4453], ["Sb", "4j", 0.5, 0, 0.1976]], "relaxed_in": "r²SCAN+rVV10", "starting_structure": "a calculated one from the Alexandria database"}, "ground_state": {"method": "r²SCAN+rVV10", "program": "our DFT code", "energy_above_hull_meV_per_atom": 0, "magnetic_order": "none"}, "run_times": {"this_property": ["Our DFT code, r²SCAN+rVV10 single point with Bader charges (11 atoms, 324 k-points): 21 s on 16 vCPUs (AMD EPYC)."]}}